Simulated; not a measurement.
{"material": "amorphous SiO₂/largely crystalline HfO₂ with an oxide layer of 75% Mo and 25% Ti", "family": "dipole layers between amorphous silica and largely crystalline hafnia", "design": {"dopant": "Mo", "codopant": "Ti", "share": 25}, "added_cations_1e14_per_cm2": {"Mo": 5.44, "Ti": 1.81}, "method": "Learned potentials made this structure. NEP89 quenched the two films, and PET-MAD relaxed them, and then, with every mass set to 25 u, melted the middle of the stack at 5000 K, held it at 3200 K for 4.5 ps, cooled it to 1400 K in 9 ps and then to 100 K, and relaxed it. r²SCAN at 500 eV (PAW, Γ point, dipole correction) then relaxed it for up to 12 steps, towards 0.12 eV/Å. Atoms tagged 0 stayed where the potentials put them, and those tagged 2 moved as one body. The undoped stacks' and crystalline oxides' values were calculated beforehand in the DFT code, with the same PAW files. A threshold shift is the vacuum step of a blank, which is the same stack with a layer of HfO₂, less this stack's.", "check_against_measurements": "This method missed its check: for six elements, differences between mean shifts were 0.32 V off, where 0.25 was allowed and predicting no change gives 0.44. That supports a large change's direction, and not its size. The other quantities are unchecked. No measured shift was compared for Mo. Measured with Ti alone, in other stacks: about +0.25 V for 1 nm of its oxide (Maeng et al., Applied Physics Letters 96, 082905, 2010).", "limits": "There is no silicon channel, gate metal or fixed charge, and the layer was put at the interface by hand. The potentials have no explicit long-range electrostatics. PET-MAD's energies favour large dipoles more than r²SCAN's do, so it probably exaggerates differences between layers. The slab's free faces can set its gap. The melt's height is fixed by an assumed volume for each oxide, which the added thickness mostly repeats.", "note": "This is one small glass. Its step scatters from glass to glass by 0.6 to 1.2 V, depending on the layer, so only the mean of many is a prediction. A state's shares are as the DFT code divides it among the atoms, and another division would give other shares.", "zero_of_the_shifts": "The blank only adds HfO₂ to HfO₂, which should shift nothing, yet its vacuum step lies 0.26 ± 0.05 V from that of the stack with no layer, for an unknown cause. So the zero of these shifts is unsure by about that much, and those from the blank were mostly more negative than the measured ones.", "threshold_shift_of_all_cells_V": {"mean": -0.298, "standard_error": 0.073, "cells": 119, "mean_from_the_stack_with_no_layer": -0.015}, "r2SCAN": {"vacuum_step_hafnia_less_silica_eV": -1.156, "slab_gap_eV": 2.147, "highest_filled_state_shares": {"O": 0.96, "Si": 0.0, "Hf": 0.04, "Mo": 0.0, "Ti": 0.0}, "lowest_empty_state_shares": {"O": 0.34, "Si": 0.0, "Hf": 0.03, "Mo": 0.57, "Ti": 0.06}, "threshold_shift_V": 0.158, "largest_force_left_eV_per_angstrom": 0.106, "dopants": {"Mo": {"effective_coordination_number": 4.11, "oxygen_bond_angstrom": 1.795, "share_of_its_oxygens_on_Si": 0.12, "share_of_its_oxygens_on_Hf": 0.48}, "Ti": {"effective_coordination_number": 4.26, "oxygen_bond_angstrom": 1.865, "share_of_its_oxygens_on_Si": 0.0, "share_of_its_oxygens_on_Hf": 0.6}}, "Si_O_Si_bridges": 44, "oxygens_on_one_Si": 8, "O_O_bonds": 0}, "structure_from_the_learned_potentials": {"cell_angstrom": [10.5, 10.5, 31.0], "elements": "O O Si Si Si Si O Si O O O Si O O O O O O O O Si Si Si Si O O O O O O O Si O O O O O O Si O Si O O O Si Si Si Si O O Si Si Si O O O Si O O O O O O Si Si Si O O O O O O Hf O O O Hf O Hf O O Hf Hf O Hf O O O O Hf O Hf Hf O O O O O O O O O O O O O O O O Hf O O Hf Hf O Hf O O O O Hf Hf Hf O Hf Hf Hf Hf O O O O O O Hf O O O O Hf Hf O O Hf Mo O O O Ti O O O Mo O Mo O O O O O O O Ti Mo Mo O O Mo O O O O O O", "tags": "010000111110011101010010010000100010011011011011111011111011000100110000112111222221222122211122112221212111111212222112121212211211222112112121111111111111111111111111111111", "positions_angstrom": [[1.488, 1.186, 7.252], [3.24, 1.196, 10.252], [5.208, 3.607, 6.596], [2.001, 6.512, 8.817], [0.108, 1.765, 7.946], [2.524, 10.424, 7.026], [7.831, 2.991, 11.776], [7.269, 0.217, 12.523], [2.299, 3.198, 11.249], [0.237, 9.402, 20.383], [6.465, 1.422, 13.214], [10.142, 4.735, 8.246], [2.964, 9.984, 8.545], [9.649, 9.544, 10.75], [4.827, 9.618, 10.482], [0.428, 9.204, 13.064], [0.076, 7.246, 5.452], [4.027, 6.257, 19.662], [6.92, 10.474, 6.464], [6.292, 9.406, 12.756], [5.449, 0.636, 6.798], [6.545, 5.991, 6.738], [3.677, 4.058, 11.461], [3.738, 6.014, 6.461], [5.057, 3.62, 8.212], [6.727, 4.559, 10.421], [7.717, 6.801, 5.982], [5.443, 2.107, 6.119], [2.614, 6.814, 5.628], [1.752, 9.341, 6.094], [2.423, 7.014, 10.296], [5.653, 4.68, 9.276], [9.348, 0.839, 7.437], [1.266, 7.563, 7.821], [7.184, 8.219, 10.7], [9.539, 5.99, 7.426], [3.376, 6.123, 8.046], [4.88, 7.297, 11.559], [8.25, 4.326, 10.879], [9.103, 8.836, 6.567], [5.761, 8.634, 11.395], [0.597, 1.849, 9.505], [10.342, 3.314, 7.466], [0.892, 0.88, 11.784], [6.429, 2.939, 12.658], [9.23, 7.217, 6.382], [1.75, 1.761, 10.683], [10.214, 10.278, 12.119], [4.27, 4.806, 10.143], [9.169, 4.318, 9.531], [0.486, 2.871, 14.516], [4.172, 0.146, 9.423], [3.316, 6.865, 11.673], [8.045, 5.747, 14.963], [8.782, 5.4, 11.948], [2.697, 7.923, 12.724], [1.32, 7.976, 13.533], [7.96, 9.428, 8.661], [4.093, 8.726, 17.751], [7.373, 0.304, 10.879], [6.523, 4.466, 6.17], [3.907, 4.44, 6.033], [3.986, 0.092, 6.278], [8.098, 9.486, 10.237], [1.427, 7.761, 6.204], [8.323, 10.082, 7.235], [4.92, 3.19, 12.073], [3.23, 5.37, 12.326], [5.176, 6.732, 6.271], [1.083, 5.178, 8.857], [6.45, 5.825, 8.388], [5.37, 0.556, 8.418], [0.415, 0.816, 21.117], [2.132, 3.059, 14.765], [7.484, 4.245, 23.726], [7.762, 3.847, 20.271], [7.122, 9.797, 20.643], [9.162, 5.049, 21.998], [7.484, 8.025, 25.104], [0.489, 6.779, 23.523], [3.984, 4.25, 23.735], [5.735, 5.361, 24.009], [3.982, 8.028, 25.11], [3.252, 3.055, 20.603], [5.734, 0.117, 24.017], [0.484, 4.249, 23.735], [9.234, 1.48, 25.497], [0.492, 2.909, 20.854], [2.233, 1.484, 25.504], [3.984, 2.78, 25.128], [5.734, 1.482, 25.495], [0.474, 4.972, 21.089], [7.708, 6.228, 21.294], [6.91, 2.817, 17.61], [2.234, 9.177, 25.541], [2.234, 3.929, 25.548], [1.057, 1.066, 19.14], [8.246, 8.198, 21.137], [9.23, 3.925, 25.546], [0.487, 9.503, 23.725], [3.976, 1.531, 23.542], [6.645, 8.023, 17.055], [2.232, 6.734, 25.488], [8.727, 4.75, 17.966], [7.482, 1.527, 23.54], [10.125, 3.971, 15.42], [2.409, 5.216, 16.623], [5.38, 4.173, 19.364], [6.618, 3.966, 13.899], [5.351, 7.278, 18.651], [5.479, 2.943, 21.724], [3.972, 6.779, 23.524], [0.016, 4.752, 17.281], [0.486, 8.027, 25.109], [5.736, 9.173, 25.536], [2.234, 0.123, 24.022], [7.484, 9.5, 23.718], [1.683, 7.653, 17.957], [0.032, 3.499, 13.112], [3.982, 9.504, 23.725], [4.082, 1.408, 21.444], [0.484, 2.78, 25.129], [7.304, 2.288, 21.526], [9.235, 6.73, 25.477], [0.462, 1.008, 17.008], [9.234, 5.36, 24.009], [2.234, 5.367, 24.013], [4.204, 4.87, 21.033], [1.038, 4.731, 19.113], [5.737, 3.926, 25.547], [2.532, 0.437, 16.881], [5.477, 0.608, 17.291], [5.732, 6.732, 25.475], [0.486, 1.532, 23.542], [7.484, 2.778, 25.125], [2.292, 5.287, 21.82], [3.512, 2.867, 17.774], [9.233, 9.17, 25.534], [5.88, 5.602, 21.878], [9.664, 5.251, 13.694], [9.236, 0.117, 24.018], [5.83, 0.345, 21.887], [7.482, 6.773, 23.521], [1.861, 2.876, 19.178], [3.973, 10.487, 17.861], [0.071, 6.347, 16.048], [7.806, 0.007, 16.407], [4.672, 4.003, 15.512], [7.639, 1.028, 17.977], [9.449, 7.689, 17.854], [2.27, 0.516, 21.872], [8.853, 0.201, 12.946], [0.687, 7.932, 16.638], [0.531, 6.587, 13.417], [3.108, 3.698, 16.22], [9.257, 1.65, 17.887], [0.176, 1.403, 15.076], [10.002, 6.565, 20.237], [3.876, 0.525, 19.568], [7.01, 6.286, 19.403], [7.017, 1.239, 19.822], [8.932, 0.637, 21.698], [9.607, 8.247, 19.743], [6.965, 4.293, 18.587], [6.34, 5.288, 15.215], [6.142, 5.435, 17.106], [10.404, 9.615, 16.82], [8.21, 8.766, 16.768], [8.768, 8.245, 15.252], [1.081, 2.978, 17.232], [5.712, 8.682, 19.948], [5.446, 6.543, 14.581], [1.695, 8.261, 15.131], [8.192, 9.691, 18.868]]}, "structure_after_r2SCAN": {"cell_angstrom": [10.5, 10.5, 31.0], "elements": "O O Si Si Si Si O Si O O O Si O O O O O O O O Si Si Si Si O O O O O O O Si O O O O O O Si O Si O O O Si Si Si Si O O Si Si Si O O O Si O O O O O O Si Si Si O O O O O O Hf O O O Hf O Hf O O Hf Hf O Hf O O O O Hf O Hf Hf O O O O O O O O O O O O O O O O Hf O O Hf Hf O Hf O O O O Hf Hf Hf O Hf Hf Hf Hf O O O O O O Hf O O O O Hf Hf O O Hf Mo O O O Ti O O O Mo O Mo O O O O O O O Ti Mo Mo O O Mo O O O O O O", "tags": "010000111110011101010010010000100010011011011011111011111011000100110000112111222221222122211122112221212111111212222112121212211211222112112121111111111111111111111111111111", "positions_angstrom": [[1.488, 1.186, 7.252], [3.246, 1.21, 10.243], [5.208, 3.607, 6.596], [2.001, 6.512, 8.817], [0.108, 1.765, 7.946], [2.524, 10.424, 7.026], [7.851, 3.051, 11.826], [7.273, 0.264, 12.521], [2.326, 3.213, 11.265], [0.278, 9.631, 20.397], [6.481, 1.467, 13.227], [10.142, 4.735, 8.246], [2.964, 9.984, 8.545], [9.652, 9.591, 10.744], [4.827, 9.633, 10.491], [0.435, 9.257, 13.059], [0.076, 7.246, 5.452], [4.106, 6.318, 19.683], [6.92, 10.474, 6.464], [6.292, 9.455, 12.754], [5.449, 0.636, 6.798], [6.545, 5.991, 6.738], [3.693, 4.088, 11.484], [3.738, 6.014, 6.461], [5.057, 3.62, 8.212], [6.736, 4.557, 10.414], [7.717, 6.801, 5.982], [5.443, 2.107, 6.119], [2.614, 6.814, 5.628], [1.752, 9.341, 6.094], [2.426, 7.024, 10.294], [5.653, 4.68, 9.276], [9.348, 0.839, 7.437], [1.266, 7.563, 7.821], [7.194, 8.252, 10.719], [9.539, 5.99, 7.426], [3.376, 6.123, 8.046], [4.89, 7.319, 11.568], [8.26, 4.36, 10.885], [9.103, 8.836, 6.567], [5.766, 8.661, 11.407], [0.61, 1.872, 9.501], [10.342, 3.314, 7.466], [0.898, 0.921, 11.781], [6.452, 3.002, 12.72], [9.23, 7.217, 6.382], [1.764, 1.788, 10.679], [10.218, 10.326, 12.112], [4.28, 4.815, 10.153], [9.18, 4.325, 9.54], [0.58, 3.015, 14.577], [4.172, 0.146, 9.423], [3.322, 6.896, 11.67], [8.141, 5.787, 15.012], [8.802, 5.453, 11.934], [2.707, 7.969, 12.71], [1.353, 8.06, 13.554], [7.96, 9.428, 8.661], [4.164, 8.817, 17.865], [7.374, 0.342, 10.873], [6.523, 4.466, 6.17], [3.907, 4.44, 6.033], [3.986, 0.092, 6.278], [8.101, 9.518, 10.236], [1.427, 7.761, 6.204], [8.323, 10.082, 7.235], [4.942, 3.255, 12.131], [3.231, 5.407, 12.331], [5.176, 6.732, 6.271], [1.083, 5.178, 8.857], [6.45, 5.825, 8.388], [5.37, 0.556, 8.418], [0.468, 1.013, 21.193], [2.227, 3.186, 14.823], [7.536, 4.439, 23.804], [7.882, 3.94, 20.359], [7.16, 9.928, 20.679], [9.227, 5.341, 22.042], [7.537, 8.22, 25.183], [0.542, 6.974, 23.601], [4.037, 4.445, 23.813], [5.788, 5.556, 24.087], [4.035, 8.223, 25.189], [3.334, 3.172, 20.648], [5.787, 0.312, 24.096], [0.537, 4.444, 23.813], [9.287, 1.674, 25.576], [0.575, 3.097, 20.937], [2.286, 1.679, 25.583], [4.037, 2.975, 25.207], [5.787, 1.676, 25.573], [0.553, 5.164, 21.154], [7.713, 6.441, 21.399], [7.004, 2.982, 17.631], [2.287, 9.372, 25.62], [2.287, 4.124, 25.626], [1.106, 1.262, 19.216], [8.34, 8.364, 21.181], [9.283, 4.12, 25.625], [0.54, 9.698, 23.803], [4.029, 1.726, 23.62], [6.679, 8.173, 17.15], [2.285, 6.929, 25.566], [8.857, 4.861, 18.058], [7.535, 1.722, 23.618], [10.276, 4.172, 15.455], [2.485, 5.348, 16.7], [5.5, 4.266, 19.452], [6.654, 4.014, 13.967], [5.442, 7.364, 18.71], [5.54, 3.094, 21.803], [4.025, 6.974, 23.603], [0.121, 4.942, 17.339], [0.539, 8.222, 25.188], [5.789, 9.367, 25.615], [2.287, 0.317, 24.101], [7.537, 9.694, 23.797], [1.737, 7.941, 18.003], [0.098, 3.579, 13.153], [4.035, 9.699, 23.803], [4.132, 1.546, 21.524], [0.537, 2.974, 25.208], [7.349, 2.4, 21.596], [9.288, 6.924, 25.555], [0.509, 1.161, 17.102], [9.287, 5.555, 24.087], [2.286, 5.562, 24.092], [4.278, 4.98, 21.095], [1.119, 4.902, 19.178], [5.79, 4.121, 25.626], [2.543, 0.492, 17.016], [5.511, 0.713, 17.416], [5.785, 6.927, 25.554], [0.539, 1.726, 23.62], [7.537, 2.972, 25.204], [2.37, 5.425, 21.888], [3.565, 2.972, 17.841], [9.286, 9.365, 25.613], [5.917, 5.769, 21.958], [9.694, 5.321, 13.679], [9.288, 0.311, 24.096], [5.902, 0.508, 21.956], [7.535, 6.968, 23.599], [1.921, 3.055, 19.242], [4.012, 10.571, 17.973], [0.128, 6.561, 16.148], [7.808, 0.158, 16.43], [4.744, 4.132, 15.61], [7.645, 1.169, 18.024], [9.491, 7.908, 17.88], [2.312, 0.693, 21.955], [8.859, 0.251, 12.94], [0.753, 8.154, 16.661], [0.551, 6.674, 13.485], [3.172, 3.823, 16.296], [9.294, 1.738, 17.972], [0.239, 1.573, 15.172], [10.252, 6.816, 20.26], [3.932, 0.568, 19.688], [7.115, 6.383, 19.47], [7.032, 1.38, 19.876], [8.985, 0.821, 21.774], [9.698, 8.418, 19.772], [7.096, 4.398, 18.706], [6.429, 5.357, 15.296], [6.261, 5.563, 17.165], [10.382, 9.794, 16.734], [8.227, 8.923, 16.774], [8.684, 8.359, 15.246], [1.144, 3.134, 17.296], [5.793, 8.712, 20.08], [5.572, 6.627, 14.64], [1.757, 8.404, 15.126], [8.168, 9.855, 18.899]]}, "run_times": ["melt and quench of 2 cells with the learned potential PET-MAD, 64 runs (174 atoms): 2,381 to 6,620 s each on 4 vCPUs (AMD EPYC, Intel Xeon).", "r²SCAN relaxation, 127 runs (174 atoms): 99 to 1,526 s each on 16 vCPUs (AMD EPYC, Intel Xeon).", "HSE06 single point, 4 runs (174 atoms): 614 to 946 s each on 16 vCPUs (AMD EPYC, Intel Xeon)."]}